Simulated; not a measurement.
{"formula": "PtSb2", "space_group": "Pa-3", "property": "sound speeds, the Debye temperature, and rough estimates of the thermal conductivity", "method": {"name": "Christoffel's equation for sound, starting from the crystal as relaxed in revPBE", "program": "dft", "run_in": "revPBE", "by_quantity": ["Debye temperature, longitudinal speed of sound, transverse speed of sound: revPBE, from the elastic constants"], "in_general": "The elastic constants, from strained cells in the ground state's own method, give the speeds and the Debye temperature. Cahill's model gives the conductivity of a glass, and Slack's formula a rough one for the crystal, with no scattering calculated and the anharmonicity guessed from Poisson's ratio. In our test on 51 measured crystals, with r²SCAN's elastic constants, Slack's was typically off by a factor of 2.6, either way. The ground state's own program gives the stresses. Our own scripts fit the elastic constants to them, and apply the published formulas."}, "structure": {"cell": {"a": 6.584}, "sites": [["Pt", "4a", 0, 0, 0], ["Sb", "8c", 0.3749, 0.3749, 0.3749]], "relaxed_in": "revPBE", "starting_structure": "a measured one from the Crystallography Open Database"}, "values": {"longitudinal_sound_speed_of_a_polycrystal_in_km/s": 4.09, "shear_sound_speed_of_a_polycrystal_in_km/s": 2.29, "Debye_mean_of_the_sound_speeds_in_km/s": 2.53, "highest_sound_speed_in_any_direction_in_km/s": 4.43, "lowest_sound_speed_in_any_direction_in_km/s": 2.04, "acoustic_impedance_of_a_polycrystal_in_MRayl": 41.7, "Debye_temperature_from_the_elastic_constants_in_K": 262, "least_lattice_thermal_conductivity_at_300_K_by_Cahill's_model_in_W/(m_K)": 0.55, "lattice_thermal_conductivity_at_300_K_by_Slack's_formula_in_W/(m_K)": null}, "notes_on_the_results": {"notes": ["Sound, from the elastic constants by the DFT code's revPBE: in a polycrystal 4.09 km/s lengthwise and 2.29 in shear, from a bulk modulus of 98.9 GPa, a shear modulus of 53.7 GPa and a density of 10.21 g/cm³. Its acoustic impedance is 41.7 MRayl.", "The three waves' speeds in km/s are 4.43, 2.04 and 2.04 along a. Over all directions they range from 2.04 to 4.43.", "Debye temperature: 262 K, from a mean speed of 2.53 km/s, which is over the single crystal's directions and weights the slowest waves most.", "Cahill's model gives 0.55 W/(m K) at 300 K for the conductivity that its lattice would have as a glass, which is roughly the least that it could have.", "In revPBE it is a metal, whose electrons carry and scatter heat, so Slack's estimate is left out."]}, "run_times": {"this_calculation": ["revPBE relaxation in a fixed cell for the elastic constants, 2 runs (12 atoms, 11×11×11 k-mesh, 4 steps): 2.9 to 3.1 min each on 16 vCPUs (Intel Xeon)."]}}